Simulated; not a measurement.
{"formula": "La(SeO3)F", "space_group": "P-1", "property": "phonon spectrum", "method": {"name": "harmonic phonons by finite displacements in r²SCAN", "program": "The DFT code for the forces and phonopy 4.13 for the interpolation, with our own scripts for the force constants and sums", "known_error": "In our tests of r²SCAN on insulators without moments, the highest optical frequency at Γ, without any longitudinal shift, was typically 1.3% from the measured one (91 crystals) and the entropy at 298 K 1.2% (62), with nine in ten within about 6 and 4%, but one soft polar mode was 30% too low."}, "notes": ["The force constants are from frozen waves at 8 distinct wavevectors, on a superlattice that is at least 9 Å across.", "The LO–TO splitting is from Born charges and ε∞ found by perturbation theory with r²SCAN.", "The optical frequencies at Γ are without the shift of the longitudinal modes.", "The sums over the modes are given whether or not the crystal survives to each temperature, and leave out anharmonicity and thermal expansion.", "An instability between the calculated wavevectors could be missed, as could a weak one to a uniform strain.", "The Debye temperature is that of a Debye spectrum with the same mean frequency, and can lie far from the usual one, which rests on the sound waves.", "The dispersion's lines are in the reciprocal axes of the conventional cell, and run from Γ up to the wave that doubles the primitive cell. A point with * is interpolated, which is least sure for the lowest branches, and can make a real mode imaginary. At ζ = 0 the longitudinal modes have their shift for that direction. On a superlattice under 10 Å across, a low mode with * can be off by half or more, as one was in our test of HfVGe. Here the interpolation may well make the lowest modes too soft.", "Wavevectors q are in the reciprocal axes of the conventional cell.", "The remaining notes are on the crystal's structure and ground state.", "The gap in r²SCAN is typically 20 to 30% too narrow, by our tests."], "caution": "Some of these results are doubtful; see the notes after them.", "values": {"has_imaginary_modes": false, "highest_frequency_cm-1": 877, "optical_frequencies_at_gamma_cm-1": [37, 67, 73, 74, 76, 91, 99, 107, 116, 119, 124, 145, 159, 172, 180, 203, 211, 228, 243, 319, 334, 334, 358, 419, 427, 455, 466, 646, 691, 751, 757, 835, 843], "highest_longitudinal_frequency_at_gamma_cm-1": 877, "frequencies_at_zone_boundary_cm-1": {"q = (1/2, 0, 0)": [20, 23, 54, 60, 76, 76, 90, 96, 97, 103, 115, 141, 155, 160, 166, 176, 196, 198, 213, 223, 230, 244, 320, 356, 393, 419, 447, 448, 469, 478, 646, 686, 745, 746, 848, 850], "q = (0, 0, 1/2)": [23, 28, 36, 50, 66, 76, 80, 89, 97, 101, 110, 113, 128, 134, 146, 150, 185, 195, 206, 211, 241, 255, 333, 334, 341, 351, 423, 426, 458, 462, 727, 729, 757, 762, 837, 840], "q = (0, 1/2, 0)": [23, 33, 34, 66, 72, 76, 78, 79, 94, 99, 100, 118, 135, 142, 142, 163, 179, 204, 206, 228, 236, 248, 322, 335, 335, 351, 417, 423, 463, 504, 649, 689, 744, 822, 844, 862], "q = (0, 1/2, 1/2)": [28, 30, 62, 65, 73, 77, 90, 91, 102, 109, 113, 116, 125, 134, 136, 150, 192, 206, 218, 219, 242, 261, 329, 335, 340, 344, 418, 423, 466, 476, 685, 686, 787, 788, 847, 848], "q = (1/2, 1/2, 0)": [31, 51, 52, 70, 74, 84, 94, 105, 114, 127, 127, 127, 157, 158, 170, 175, 194, 195, 204, 227, 238, 247, 323, 350, 399, 416, 419, 430, 476, 503, 648, 685, 723, 797, 846, 858], "q = (1/2, 1/2, 1/2)": [40, 41, 81, 89, 91, 91, 105, 112, 120, 122, 124, 132, 133, 144, 182, 184, 191, 202, 215, 216, 240, 248, 334, 340, 405, 410, 420, 429, 477, 487, 679, 685, 762, 762, 849, 854], "q = (1/2, 0, 1/2)": [41, 49, 64, 65, 85, 88, 90, 98, 113, 117, 122, 127, 134, 149, 176, 183, 200, 202, 213, 220, 234, 247, 334, 342, 401, 407, 440, 447, 464, 472, 707, 715, 730, 730, 845, 849]}, "dispersion_cm-1": {"(ζ, 0, 0)": {"ζ = 0": [0, 0, 0, 37, 67, 73, 75, 79, 91, 100, 112, 116, 119, 124, 145, 159, 175, 180, 203, 211, 228, 244, 319, 334, 358, 410, 419, 455, 456, 476, 648, 691, 751, 758, 843, 849], "ζ = 1/4*": [10, 14, 55, 63, 65, 75, 85, 91, 100, 107, 111, 139, 141, 148, 153, 167, 178, 181, 207, 212, 229, 244, 319, 357, 368, 416, 428, 453, 462, 475, 647, 689, 747, 753, 845, 850], "ζ = 1/2": [20, 23, 54, 60, 76, 76, 90, 96, 97, 103, 115, 141, 155, 160, 166, 176, 196, 198, 213, 223, 230, 244, 320, 356, 393, 419, 447, 448, 469, 478, 646, 686, 745, 746, 848, 850]}, "(0, ζ, 0)": {"ζ = 0": [0, 0, 0, 37, 67, 73, 75, 79, 91, 99, 111, 116, 120, 124, 145, 159, 175, 180, 211, 228, 243, 275, 319, 334, 334, 358, 419, 429, 455, 509, 646, 691, 751, 813, 843, 862], "ζ = 1/4*": [10, 20, 40, 50, 69, 75, 76, 82, 87, 100, 104, 117, 127, 136, 142, 161, 177, 185, 209, 232, 244, 260, 321, 334, 335, 355, 420, 423, 460, 507, 648, 690, 747, 818, 843, 862], "ζ = 1/2": [23, 33, 34, 66, 72, 76, 78, 79, 94, 99, 100, 118, 135, 142, 142, 163, 179, 204, 206, 228, 236, 248, 322, 335, 335, 351, 417, 423, 463, 504, 649, 689, 744, 822, 844, 862]}, "(0, 0, ζ)": {"ζ = 0": [0, 0, 0, 37, 67, 73, 75, 76, 91, 101, 107, 116, 120, 124, 159, 170, 176, 180, 203, 211, 228, 276, 333, 334, 335, 358, 419, 429, 455, 466, 691, 751, 756, 762, 837, 843], "ζ = 1/4*": [11, 20, 35, 57, 63, 68, 77, 80, 97, 102, 108, 115, 120, 127, 154, 160, 178, 190, 204, 211, 233, 268, 333, 334, 337, 355, 420, 428, 457, 464, 704, 745, 756, 762, 837, 842], "ζ = 1/2": [23, 28, 36, 50, 66, 76, 80, 89, 97, 101, 110, 113, 128, 134, 146, 150, 185, 195, 206, 211, 241, 255, 333, 334, 341, 351, 423, 426, 458, 462, 727, 729, 757, 762, 837, 840]}}, "density_of_states": {"bin_width_cm-1": 50, "percent_of_modes": [5, 17, 17, 11, 11, 1, 6, 4, 7, 5, 0, 0, 0, 4, 4, 3, 4, 2]}, "mean_frequency_cm-1": 298, "mean_frequency_by_element_cm-1": {"La": 138, "Se": 248, "O": 401, "F": 198}, "debye_temperature_of_the_mean_frequency_K": 571, "widest_gap_cm-1": 134, "branch_groups": [{"branches": 22, "range_cm-1": [0, 286], "kinetic_energy_percent": {"O": 35, "La": 27, "Se": 19, "F": 19}}, {"branches": 8, "range_cm-1": [319, 512], "kinetic_energy_percent": {"O": 64, "F": 23, "Se": 11}}, {"branches": 4, "range_cm-1": [646, 822], "kinetic_energy_percent": {"O": 83, "Se": 16}}, {"branches": 2, "range_cm-1": [835, 877], "kinetic_energy_percent": {"O": 88, "Se": 11}}], "zero_point_energy_meV_per_atom": 55.4, "vibrational_free_energy_meV_per_atom": {"50 K": 55, "100 K": 51, "200 K": 35, "298 K": 10, "600 K": -103, "1000 K": -309}, "vibrational_entropy_J_per_K_mol_atoms": {"50 K": 3.9, "100 K": 10.1, "200 K": 20.3, "298 K": 27.8, "600 K": 43.2, "1000 K": 55.4}, "isochoric_heat_capacity_J_per_K_mol_atoms": {"50 K": 6.3, "100 K": 11.8, "200 K": 17.4, "298 K": 20.2, "600 K": 23.4, "1000 K": 24.3}, "isochoric_specific_heat_at_298_K_J_per_g_K": 0.426, "mean_on_site_force_constant_N_per_m": {"La": 201, "Se": 559, "O": 216, "F": 66}, "rms_displacement_along_one_axis_at_298_K_Å": null, "rms_displacement_along_one_axis_at_0_K_Å": null, "rms_displacement_by_axis_at_298_K_Å": null}, "structure": {"cell": {"a": 4.672, "b": 6.799, "c": 7.368, "alpha": 92.66, "beta": 94.56, "gamma": 97.56}, "sites": [["La", "2i", 0.0498, 0.1484, 0.2588], ["Se", "2i", 0.1853, 0.3485, 0.777], ["O", "2i", 0.0375, 0.1845, 0.9262], ["O", "2i", 0.071, 0.5047, 0.2613], ["O", "2i", 0.1242, 0.1807, 0.5913], ["F", "2i", 0.4491, 0.8288, 0.7566]], "relaxed_in": "r²SCAN", "starting_structure": "a guess, made by putting other elements into another crystal's structure, and relaxing or resizing it with learned potentials"}, "ground_state": {"method": "r²SCAN", "program": "dft", "energy_above_hull_meV_per_atom": 57, "magnetic_order": "none"}, "notes_on_the_results": {"notes": ["No mode is imaginary at the wavevectors that were calculated. Between them the interpolation dips to 9i cm⁻¹ in a few modes, which is probably its own error. Calculated directly at q = (1/5, 0, −1/5), where it gave 6i, the lowest mode is 18 cm⁻¹.", "The zone's boundary is listed only where a wave doubles the cell. The softest mode there has 51% of its kinetic energy on La, 31% on Se and 18% on O, and moves the atoms mostly along c.", "The displacements are unsettled and may be far off, and the sums at 50 to 200 K are less sure than the rest, since they rest on the longest waves, which the interpolation makes too soft.", "The remaining notes are on the crystal's structure and ground state.", "Another structure of this formula, one from the Materials Project in space group P2_1/c, lies 53 meV per atom below the crystal."]}, "run_times": {"this_property": ["r²SCAN single point, 164 runs: from 12 s (12 atoms, 48 k-points) to 1.8 min (24 atoms, 24 k-points) on 4 vCPUs (Intel Xeon), summing to 2.3 h.", "r²SCAN single point, 18 runs (60 atoms, 12 k-points): 33 to 85 s each on 16 vCPUs (Intel Xeon), summing to 15 min.", "r²SCAN DFPT permittivity and Born charges with their ground state (12 atoms, 40 k-points, further k-points of its own for the field's response): 17 s on 16 vCPUs (Intel Xeon).", "phonopy, phonon spectrum and thermal properties from given force constants (12 atoms): 11 s on 4 vCPUs (Intel Xeon).", "phonopy, phonon density of states from given force constants (12 atoms): 2 s on 4 vCPUs (AMD EPYC).", "phonopy, phonon dispersion from given force constants (12 atoms): 2 s on 4 vCPUs (AMD EPYC).", "Together these used 13 vCPU-hours."]}}